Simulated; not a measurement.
{"series": "Wet etching of Ga(OH)₂(H₂O)–NH₂, with 3 further water molecules", "what_changes": "the etchant", "about": "These values are gathered from the members' own records, and the series may have further members that aren't given here. A pair of members is compared in the methods that have both. The methods disagree on it if two put it in opposite orders, each by more than any stated margin, and it's otherwise too close to tell if one is within that margin. Signs are counted likewise. A percentage is null where the mean size is within the margin. Agreement between methods doesn't show that they're right.", "quantities": [{"quantity": "the free-energy barrier at 25 °C, in kJ/mol, as the largest rise from the separate reactants, their complex or an intermediate", "methods_and_checks": ["Each cluster is a free molecule, whose name gives the bond that breaks after a dash, or as atoms 1 and 2 of its SMILES, and one step's rate isn't a film's etch rate. The functionals' values are def2-TZVPD single points by PySCF 2.15.1, in SMD water unless another continuum is named, on B3LYP-D4's structures, which a learned potential proposed, and with B3LYP-D4's vibrations. Any CCSD(T) is Psi4 1.11's DLPNO, with MP2's correction to the basis limit and ωB97M-V's solvation. The separate reactants are the cluster alone, and the etchant with its waters, each at 1 mol/L but for water, which is pure. Every method's barrier is along the path whose top is the lowest found by ωB97M-V, though it may start from a minimum beside that path, and every method's highest free energy is on that same path, which needn't be the lowest by the other methods. These calculations missed their check against measurements. ωB97M-V's barriers are 13 kJ/mol (17%) off on average for molecules in water, and order 49 of 53 clearly different pairs rightly, but its differences are about as far off as the measured ones are large. Against films' etch rates it's 27 kJ/mol (30%) off for Si, Ge and their compounds, and 44 (54%) too low for metals' oxides. It orders only 24 of 35 clear pairs of films rightly, and wrongly makes nitride faster than silica in dilute HF, and Ge slower than Si in H₂O₂.", "A metal starts with at most four neighbours here, fewer than it has in many solids, and so may react far more easily than its film. Its levels include its uptake of water, which is taken to be fast, so they aren't like for like with a nonmetal's. It can take up only the case's own few waters, which it shares with any second metal, so it may still have too few.", {"for": ["OH⁻", "H₃O⁺ (hydrolysis)"], "about": "Water's own path also runs in such a bath, so a barrier above water's doesn't mean that this etchant slows the step."}, {"for": ["HCl", "HBr"], "about": "The etchant's parts start together, and the cost of bringing them together from a dilute bath is left out."}, {"for": ["H₂O₂, as an oxidant"], "about": "In our oxidations by peroxides, ωB97M-V is on average 14 kJ/mol (about 12% of the barrier) above CCSD(T) at 100 highest saddles whose O–O is over 1.7 Å, by up to 49, but on average level with it at 292 shorter ones. So a barrier with a long O–O is probably too high, and its choice between two mechanisms with unlike O–O lengths is unreliable."}, {"for": ["H₂O₂, as an oxidant"], "about": "The products' complex is the lowest oxidised form that was found, which may lie further steps beyond the last saddle."}], "members": [{"member": "water", "note": "Hydrolysis. The cluster's form has NH₃(Ga) and OH(Ga) in place of the named form's NH₂(Ga) and OH₂(Ga), since none was found that is clearly lower by ωB97M-V.", "ωB97M-V": 48.6, "PBE0-D3(BJ)": 46.0, "r²SCAN-D4": 39.7, "LC-ωPBE-D3(BJ)": 54.0, "ωB97M-V in C-PCM": 39.5}, {"member": "OH⁻", "note": "Hydrolysis. The cluster's form has NH₃(Ga) and OH(Ga) in place of the named form's NH₂(Ga) and OH₂(Ga), since none was found that is clearly lower by ωB97M-V.", "ωB97M-V": 4.1, "PBE0-D3(BJ)": 5.8, "r²SCAN-D4": 8.5, "LC-ωPBE-D3(BJ)": 10.8, "ωB97M-V in C-PCM": 0.0}, {"member": "H₃O⁺ (hydrolysis)", "note": "Hydrolysis. The cluster's form has NH₃(Ga) and OH(Ga) in place of the named form's NH₂(Ga) and OH₂(Ga), since none was found that is clearly lower by ωB97M-V.", "ωB97M-V": 50.2, "PBE0-D3(BJ)": 56.4, "r²SCAN-D4": 50.2, "LC-ωPBE-D3(BJ)": 57.3, "ωB97M-V in C-PCM": 49.3}, {"member": "HF", "note": "Binding first. The cluster's form has NH₃(Ga) and OH(Ga) in place of the named form's NH₂(Ga) and OH₂(Ga), since none was found that is clearly lower by ωB97M-V.", "ωB97M-V": 41.3, "PBE0-D3(BJ)": 44.5, "r²SCAN-D4": 38.3, "LC-ωPBE-D3(BJ)": 45.0, "ωB97M-V in C-PCM": 40.1}, {"member": "H₃PO₄", "note": "Binding first. The cluster's form has NH₃(Ga) and OH(Ga) in place of the named form's NH₂(Ga) and OH₂(Ga), since none was found that is clearly lower by ωB97M-V.", "ωB97M-V": 50.3, "PBE0-D3(BJ)": 56.5, "r²SCAN-D4": 51.8, "LC-ωPBE-D3(BJ)": 56.8, "ωB97M-V in C-PCM": 59.6}, {"member": "HCl", "note": "Binding first. Its zero leaves out the coming together of Cl⁻ and H₃O⁺ from a dilute bath, whose free energy is +22 kJ/mol by ωB97M-V at 1 mol/L, from three waters round each. The cluster's form has NH₃(Ga) and OH(Ga) in place of the named form's NH₂(Ga) and OH₂(Ga), since none was found that is clearly lower by ωB97M-V.", "ωB97M-V": 39.4, "PBE0-D3(BJ)": 42.9, "r²SCAN-D4": 37.8, "LC-ωPBE-D3(BJ)": 43.6, "ωB97M-V in C-PCM": 35.3}, {"member": "HBr", "note": "Binding first. Its zero leaves out the coming together of Br⁻ and H₃O⁺ from a dilute bath, whose free energy is +25 kJ/mol by ωB97M-V at 1 mol/L, from three waters round each. The cluster's form has NH₃(Ga) and OH(Ga) in place of the named form's NH₂(Ga) and OH₂(Ga), since none was found that is clearly lower by ωB97M-V.", "ωB97M-V": 39.6, "PBE0-D3(BJ)": 42.5, "r²SCAN-D4": 36.7, "LC-ωPBE-D3(BJ)": 43.8, "ωB97M-V in C-PCM": 34.3}, {"member": "H₂O₂, as an oxidant", "note": "Oxidation in several steps. The cluster's form has NH₃(Ga) and OH(Ga) in place of the named form's NH₂(Ga) and OH₂(Ga), since none was found that is clearly lower by ωB97M-V.", "ωB97M-V": 162.2, "PBE0-D3(BJ)": 148.5, "r²SCAN-D4": 106.7, "LC-ωPBE-D3(BJ)": 188.4, "ωB97M-V in C-PCM": 155.3}], "agreement": {"margin": 4.0, "all methods": {"on_each_member's_sign": {"agree": 7, "disagree": 0, "too_close_to_tell": 1}, "on_each_pair's_order": {"agree": 19, "disagree": 0, "too_close_to_tell": 9}}, "PBE0-D3(BJ) against ωB97M-V": {"on_each_member's_sign": {"agree": 8, "disagree": 0}, "on_each_pair's_order": {"agree": 19, "disagree": 0, "too_close_to_tell": 9}, "mean_difference": 0.925, "mean_absolute_difference_as_percent_of_the_mean_size": 9.2, "mean_absolute_difference_in_changes_between_members_as_percent_of_their_mean_size": 15.7}, "r²SCAN-D4 against ωB97M-V": {"on_each_member's_sign": {"agree": 8, "disagree": 0}, "on_each_pair's_order": {"agree": 19, "disagree": 0, "too_close_to_tell": 9}, "mean_difference": -8.25, "mean_absolute_difference_as_percent_of_the_mean_size": 17.9, "mean_absolute_difference_in_changes_between_members_as_percent_of_their_mean_size": 40.1}, "LC-ωPBE-D3(BJ) against ωB97M-V": {"on_each_member's_sign": {"agree": 8, "disagree": 0}, "on_each_pair's_order": {"agree": 22, "disagree": 0, "too_close_to_tell": 6}, "mean_difference": 8.0, "mean_absolute_difference_as_percent_of_the_mean_size": 14.7, "mean_absolute_difference_in_changes_between_members_as_percent_of_their_mean_size": 15.0}, "ωB97M-V in C-PCM against ωB97M-V": {"on_each_member's_sign": {"agree": 7, "disagree": 0, "too_close_to_tell": 1}, "on_each_pair's_order": {"agree": 21, "disagree": 0, "too_close_to_tell": 7}, "mean_difference": -2.79, "mean_absolute_difference_as_percent_of_the_mean_size": 9.4, "mean_absolute_difference_in_changes_between_members_as_percent_of_their_mean_size": 14.3}}}, {"quantity": "the path's highest free energy above the separate reactants at 25 °C, in kJ/mol", "methods_and_checks": ["Each cluster is a free molecule, whose name gives the bond that breaks after a dash, or as atoms 1 and 2 of its SMILES, and one step's rate isn't a film's etch rate. The functionals' values are def2-TZVPD single points by PySCF 2.15.1, in SMD water unless another continuum is named, on B3LYP-D4's structures, which a learned potential proposed, and with B3LYP-D4's vibrations. Any CCSD(T) is Psi4 1.11's DLPNO, with MP2's correction to the basis limit and ωB97M-V's solvation. The separate reactants are the cluster alone, and the etchant with its waters, each at 1 mol/L but for water, which is pure. Every method's barrier is along the path whose top is the lowest found by ωB97M-V, though it may start from a minimum beside that path, and every method's highest free energy is on that same path, which needn't be the lowest by the other methods. These calculations missed their check against measurements. ωB97M-V's barriers are 13 kJ/mol (17%) off on average for molecules in water, and order 49 of 53 clearly different pairs rightly, but its differences are about as far off as the measured ones are large. Against films' etch rates it's 27 kJ/mol (30%) off for Si, Ge and their compounds, and 44 (54%) too low for metals' oxides. It orders only 24 of 35 clear pairs of films rightly, and wrongly makes nitride faster than silica in dilute HF, and Ge slower than Si in H₂O₂.", "A metal starts with at most four neighbours here, fewer than it has in many solids, and so may react far more easily than its film. Its levels include its uptake of water, which is taken to be fast, so they aren't like for like with a nonmetal's. It can take up only the case's own few waters, which it shares with any second metal, so it may still have too few.", {"for": ["OH⁻", "H₃O⁺ (hydrolysis)"], "about": "Water's own path also runs in such a bath, so a barrier above water's doesn't mean that this etchant slows the step."}, {"for": ["HCl", "HBr"], "about": "The etchant's parts start together, and the cost of bringing them together from a dilute bath is left out."}, {"for": ["H₂O₂, as an oxidant"], "about": "In our oxidations by peroxides, ωB97M-V is on average 14 kJ/mol (about 12% of the barrier) above CCSD(T) at 100 highest saddles whose O–O is over 1.7 Å, by up to 49, but on average level with it at 292 shorter ones. So a barrier with a long O–O is probably too high, and its choice between two mechanisms with unlike O–O lengths is unreliable."}, {"for": ["H₂O₂, as an oxidant"], "about": "The products' complex is the lowest oxidised form that was found, which may lie further steps beyond the last saddle."}], "members": [{"member": "water", "ωB97M-V": 48.6, "PBE0-D3(BJ)": 46.0, "r²SCAN-D4": 39.7, "LC-ωPBE-D3(BJ)": 54.0, "ωB97M-V in C-PCM": 39.5}, {"member": "OH⁻", "ωB97M-V": -1.2, "PBE0-D3(BJ)": 5.8, "r²SCAN-D4": -1.9, "LC-ωPBE-D3(BJ)": 10.8, "ωB97M-V in C-PCM": -11.2}, {"member": "H₃O⁺ (hydrolysis)", "ωB97M-V": 40.4, "PBE0-D3(BJ)": 38.5, "r²SCAN-D4": 34.4, "LC-ωPBE-D3(BJ)": 48.1, "ωB97M-V in C-PCM": 30.1}, {"member": "HF", "ωB97M-V": 31.9, "PBE0-D3(BJ)": 31.7, "r²SCAN-D4": 25.7, "LC-ωPBE-D3(BJ)": 39.0, "ωB97M-V in C-PCM": 21.2}, {"member": "H₃PO₄", "ωB97M-V": 25.3, "PBE0-D3(BJ)": 23.6, "r²SCAN-D4": 19.0, "LC-ωPBE-D3(BJ)": 32.0, "ωB97M-V in C-PCM": 26.0}, {"member": "HCl", "ωB97M-V": 6.6, "PBE0-D3(BJ)": 8.2, "r²SCAN-D4": 7.7, "LC-ωPBE-D3(BJ)": 13.1, "ωB97M-V in C-PCM": -7.5}, {"member": "HBr", "ωB97M-V": 13.7, "PBE0-D3(BJ)": 14.1, "r²SCAN-D4": 13.2, "LC-ωPBE-D3(BJ)": 19.9, "ωB97M-V in C-PCM": 0.2}, {"member": "H₂O₂, as an oxidant", "ωB97M-V": 162.2, "PBE0-D3(BJ)": 148.5, "r²SCAN-D4": 106.7, "LC-ωPBE-D3(BJ)": 188.4, "ωB97M-V in C-PCM": 155.3}], "agreement": {"margin": 4.0, "all methods": {"on_each_member's_sign": {"agree": 5, "disagree": 2, "too_close_to_tell": 1}, "on_each_pair's_order": {"agree": 26, "disagree": 1, "too_close_to_tell": 1}}, "PBE0-D3(BJ) against ωB97M-V": {"on_each_member's_sign": {"agree": 7, "disagree": 0, "too_close_to_tell": 1}, "on_each_pair's_order": {"agree": 27, "disagree": 0, "too_close_to_tell": 1}, "mean_difference": -1.39, "mean_absolute_difference_as_percent_of_the_mean_size": 8.8, "mean_absolute_difference_in_changes_between_members_as_percent_of_their_mean_size": 12.1}, "r²SCAN-D4 against ωB97M-V": {"on_each_member's_sign": {"agree": 7, "disagree": 0, "too_close_to_tell": 1}, "on_each_pair's_order": {"agree": 28, "disagree": 0}, "mean_difference": -10.4, "mean_absolute_difference_as_percent_of_the_mean_size": 25.8, "mean_absolute_difference_in_changes_between_members_as_percent_of_their_mean_size": 31.6}, "LC-ωPBE-D3(BJ) against ωB97M-V": {"on_each_member's_sign": {"agree": 7, "disagree": 0, "too_close_to_tell": 1}, "on_each_pair's_order": {"agree": 27, "disagree": 0, "too_close_to_tell": 1}, "mean_difference": 9.73, "mean_absolute_difference_as_percent_of_the_mean_size": 23.6, "mean_absolute_difference_in_changes_between_members_as_percent_of_their_mean_size": 12.4}, "ωB97M-V in C-PCM against ωB97M-V": {"on_each_member's_sign": {"agree": 5, "disagree": 1, "too_close_to_tell": 2}, "on_each_pair's_order": {"agree": 26, "disagree": 1, "too_close_to_tell": 1}, "mean_difference": -9.24, "mean_absolute_difference_as_percent_of_the_mean_size": 22.8, "mean_absolute_difference_in_changes_between_members_as_percent_of_their_mean_size": 9.8}}}, {"quantity": "the free energy of the whole reaction with the neutral reagent, between separate molecules with no explicit water at 25 °C, in kJ/mol", "methods_and_checks": ["Each cluster is a free molecule, whose name gives the bond that breaks after a dash, or as atoms 1 and 2 of its SMILES, and one step's rate isn't a film's etch rate. The functionals' values are def2-TZVPD single points by PySCF 2.15.1, in SMD water unless another continuum is named, on B3LYP-D4's structures, which a learned potential proposed, and with B3LYP-D4's vibrations. Any CCSD(T) is Psi4 1.11's DLPNO, with MP2's correction to the basis limit and ωB97M-V's solvation. The separate reactants are the cluster alone, and the etchant with its waters, each at 1 mol/L but for water, which is pure.", "Against eight measured equilibria, ωB97M-V's net reactions are 28 kJ/mol (109%) too favourable for the four in which HF replaces a borate's OH, and 6 (47%) off on average for the rest.", {"for": ["HF"], "about": "Against the NBS tables (Wagman et al., J. Phys. Chem. Ref. Data 11, Suppl. 2, 1982), ωB97M-V in SMD hydrates a lone HF 14 kJ/mol (43%) too weakly, and a water 4 kJ/mol (16%) too strongly, which by itself makes the side with HF too high."}], "members": [{"member": "water", "note": "The form of [NH2][Ga]([OH])([OH])<-[OH2] that is used has NH₃(Ga) and OH(Ga) in place of the named form's NH₂(Ga) and OH₂(Ga), since none was found that is clearly lower by ωB97M-V.", "ωB97M-V": 39.1, "PBE0-D3(BJ)": 43.1, "r²SCAN-D4": 40.7, "LC-ωPBE-D3(BJ)": 45.1, "CCSD(T)": 40.6, "ωB97M-V in C-PCM": 37.9}, {"member": "HF", "note": "The form of [NH2][Ga]([OH])([OH])<-[OH2] that is used has NH₃(Ga) and OH(Ga) in place of the named form's NH₂(Ga) and OH₂(Ga), since none was found that is clearly lower by ωB97M-V.", "ωB97M-V": -1.8, "PBE0-D3(BJ)": 3.0, "r²SCAN-D4": -1.8, "LC-ωPBE-D3(BJ)": 3.2, "CCSD(T)": 2.6, "ωB97M-V in C-PCM": -1.0}, {"member": "H₃PO₄", "note": "The form of [NH2][Ga]([OH])([OH])<-[OH2] that is used has NH₃(Ga) and OH(Ga) in place of the named form's NH₂(Ga) and OH₂(Ga), since none was found that is clearly lower by ωB97M-V.", "ωB97M-V": 3.7, "PBE0-D3(BJ)": 4.2, "r²SCAN-D4": 3.5, "LC-ωPBE-D3(BJ)": 6.9, "CCSD(T)": 6.1, "ωB97M-V in C-PCM": -2.4}, {"member": "HCl", "note": "The form of [NH2][Ga]([OH])([OH])<-[OH2] that is used has NH₃(Ga) and OH(Ga) in place of the named form's NH₂(Ga) and OH₂(Ga), since none was found that is clearly lower by ωB97M-V.", "ωB97M-V": -24.9, "PBE0-D3(BJ)": -25.2, "r²SCAN-D4": -23.7, "LC-ωPBE-D3(BJ)": -18.1, "CCSD(T)": -22.3, "ωB97M-V in C-PCM": -23.7}, {"member": "HBr", "note": "The form of [NH2][Ga]([OH])([OH])<-[OH2] that is used has NH₃(Ga) and OH(Ga) in place of the named form's NH₂(Ga) and OH₂(Ga), since none was found that is clearly lower by ωB97M-V.", "ωB97M-V": -32.7, "PBE0-D3(BJ)": -34.4, "r²SCAN-D4": -31.4, "LC-ωPBE-D3(BJ)": -26.1, "CCSD(T)": -29.7, "ωB97M-V in C-PCM": -31.9}, {"member": "H₂O₂, as an oxidant", "note": "The form of [NH2][Ga]([OH])([OH])<-[OH2] that is used has NH₃(Ga) and OH(Ga) in place of the named form's NH₂(Ga) and OH₂(Ga), since none was found that is clearly lower by ωB97M-V. The form of N[O][Ga]([OH])([OH])<-[OH2] that is used has NH₃(O) and OH(Ga) in place of the named form's NH₂(O) and OH₂(Ga), since none was found that is clearly lower by ωB97M-V.", "ωB97M-V": -76.0, "PBE0-D3(BJ)": -77.9, "r²SCAN-D4": -75.6, "LC-ωPBE-D3(BJ)": -78.5, "CCSD(T)": -76.9, "ωB97M-V in C-PCM": -82.7}], "agreement": {"margin": 4.0, "all methods": {"on_each_member's_sign": {"agree": 4, "disagree": 0, "too_close_to_tell": 2}, "on_each_pair's_order": {"agree": 14, "disagree": 0, "too_close_to_tell": 1}}, "PBE0-D3(BJ) against ωB97M-V": {"on_each_member's_sign": {"agree": 4, "disagree": 0, "too_close_to_tell": 2}, "on_each_pair's_order": {"agree": 14, "disagree": 0, "too_close_to_tell": 1}, "mean_difference": 0.9, "mean_absolute_difference_as_percent_of_the_mean_size": 7.4, "mean_absolute_difference_in_changes_between_members_as_percent_of_their_mean_size": 7.3}, "r²SCAN-D4 against ωB97M-V": {"on_each_member's_sign": {"agree": 4, "disagree": 0, "too_close_to_tell": 2}, "on_each_pair's_order": {"agree": 15, "disagree": 0}, "mean_difference": 0.717, "mean_absolute_difference_as_percent_of_the_mean_size": 2.6, "mean_absolute_difference_in_changes_between_members_as_percent_of_their_mean_size": 1.9}, "LC-ωPBE-D3(BJ) against ωB97M-V": {"on_each_member's_sign": {"agree": 4, "disagree": 0, "too_close_to_tell": 2}, "on_each_pair's_order": {"agree": 14, "disagree": 0, "too_close_to_tell": 1}, "mean_difference": 4.18, "mean_absolute_difference_as_percent_of_the_mean_size": 16.9, "mean_absolute_difference_in_changes_between_members_as_percent_of_their_mean_size": 8.2}, "CCSD(T) against ωB97M-V": {"on_each_member's_sign": {"agree": 4, "disagree": 0, "too_close_to_tell": 2}, "on_each_pair's_order": {"agree": 14, "disagree": 0, "too_close_to_tell": 1}, "mean_difference": 2.17, "mean_absolute_difference_as_percent_of_the_mean_size": 8.3, "mean_absolute_difference_in_changes_between_members_as_percent_of_their_mean_size": 4.4}, "ωB97M-V in C-PCM against ωB97M-V": {"on_each_member's_sign": {"agree": 4, "disagree": 0, "too_close_to_tell": 2}, "on_each_pair's_order": {"agree": 14, "disagree": 0, "too_close_to_tell": 1}, "mean_difference": -1.87, "mean_absolute_difference_as_percent_of_the_mean_size": 9.4, "mean_absolute_difference_in_changes_between_members_as_percent_of_their_mean_size": 8.8}}}]}